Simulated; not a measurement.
{"formula": "LiFePuO6", "space_group": "P4_2nm", "property": "relaxed structure and formation energy", "method": {"name": "r²SCAN", "program": "dft", "known_error": "On compounds of Pa to Cm in our tests, with or without rVV10, it missed over 50 measured formation enthalpies by 0.07 to 0.08 eV per atom and 147 volumes by 2.2% on average."}, "notes": ["A learned potential took the relaxation's first steps, and DFT finished it. No distortion of lower symmetry was looked for, except any that an order of spins or orbitals brings, so the crystal may be unstable against one.", "The values with spin–orbit coupling rest on a further run, with no atom moved and the spins started along c. All the others leave it out. With Pa to Cm we haven't tested the coupling's effect on the formation energy against measurement, and it can differ much between functionals and between programs.", "The hull is built from a list of measured and predicted phases of these elements, in the same method. Most of those were relaxed by a learned potential and then loosely by DFT, which in a few left the potential's cell as it was.", "In our tests the cohesive energies of 22 transition metals missed by 0.4 eV per atom on average, and a compound carries its elements' errors in proportion.", "In our tests the cohesive energies of Th to Cm missed by up to 1 eV per atom.", "The density takes Pu's mass number as 244.", "A label such as O1 counts that element's sites, in the structure's order.", "Our list of phases has no other structure of this formula, so none was compared.", "A partly filled 5f shell has several states in r²SCAN, and a calculation can end in one that is up to 0.1 eV per atom above the lowest, with another gap and another ranking of the magnetic orders.", "The moments on plutonium are the spins alone, without the orbital moment, which opposes the spin and is usually as large or larger. The real moments on plutonium, and their order, may be quite different, or they may vanish.", "Plutonium has no stable isotope, so this crystal is radioactive.", "Its gap is called direct or indirect in the zone of the magnetic cell, which is twice as large as the crystal's primitive cell and folds its bands. r²SCAN puts the filled 5f levels of plutonium too high and the empty ones too low, so the real gap may be much wider than r²SCAN's, as it was by 1.5 to 2 eV in our tests of three dioxides.", "With spin–orbit coupling a gap in r²SCAN is usually too narrow, so it needn't be nearer the real one than the gap without.", "r²SCAN can choose the wrong magnetic order, or give one to a crystal that really has none."], "caution": "Some of these results are doubtful; see the notes after them.", "structure": {"cell": {"a": 4.871, "c": 8.69}, "sites": [["Li", "2a", 0, 0, 0], ["Fe", "2a", 0, 0, 0.3143], ["Pu", "2a", 0, 0, 0.661], ["O", "4c", 0.1779, 0.1779, 0.4859], ["O", "4c", 0.1894, 0.1894, 0.8176], ["O", "4c", 0.183, 0.183, 0.174]], "relaxed_in": "r²SCAN", "before_relaxation": {"source": "a calculated one from the Alexandria database", "space_group": "P4_2nm", "cell": {"a": 4.795, "c": 9.253}, "sites": [["Li", "2a", 0, 0, 0], ["Fe", "2a", 0, 0, 0.3267], ["Pu", "2a", 0, 0, 0.6659], ["O", "4c", 0.1849, 0.1849, 0.501], ["O", "4c", 0.198, 0.198, 0.8213], ["O", "4c", 0.2038, 0.2038, 0.1732]]}}, "values": {"formation_energy_eV_per_atom": -1.981, "energy_above_hull_meV_per_atom": 91, "cohesive_energy_eV_per_atom": 4.93, "band_gap_eV": 1.21, "gap_is_direct": false, "least_direct_gap_eV": 1.22, "density_g_per_cm3": 6.49, "volume_Å3_per_atom": 11.45, "magnetic_order": "antiferromagnetic", "kind_of_order_is_decided_in_this_method": true, "net_moment_μB_per_formula_unit": 0.0, "formation_energy_with_spin_orbit_eV_per_atom": -2.046, "band_gap_with_spin_orbit_eV": 1.02, "dimensions_of_bonding": 3, "is_polar": true, "nearest_neighbours_Å": {"Fe–O": 1.75, "Pu–O": 1.89, "Li–O": 1.97}, "neighbours": {"Li": "6 O (2 at 1.97, 2 at 2.05 and 2 at 2.22 Å) [LiO₆ octahedron, uneven bonds, angles 79 to 101°]", "Fe": "6 O (2 at 1.75, 2 at 1.93 and 2 at 2.14 Å) [FeO₆ octahedron, uneven bonds, angles 79 to 95°]", "Pu": "6 O (2 at 1.89, 2 at 1.95 and 2 at 2.19 Å) [PuO₆ octahedron, uneven bonds, angles 78 to 97°]", "O1": "1 Fe at 1.93 Å, 1 Pu at 1.95 Å and 1 Li at 2.22 Å", "O2": "1 Pu at 1.89 Å, 1 Li at 2.05 Å and 1 Fe at 2.14 Å", "O3": "1 Fe at 1.75 Å, 1 Li at 1.97 Å and 1 Pu at 2.19 Å"}, "shortest_distances_of_other_pairs_Å": {"Li–Fe": 2.73, "Li–Pu": 2.95, "Fe–Pu": 3.01}, "lowest_mixture_of_other_formulas": [{"formula": "PuO2", "space_group": "Fm-3m", "share_of_atoms": 0.333, "formation_energy_eV_per_atom": -3.581, "structure_is_from": "the Materials Project"}, {"formula": "Li3FeO4", "space_group": "P2/c", "share_of_atoms": 0.296, "formation_energy_eV_per_atom": -1.885, "structure_is_by_analogy": true}, {"formula": "FeO2", "space_group": "P4_2/mnm", "share_of_atoms": 0.222, "formation_energy_eV_per_atom": -1.422, "structure_is_from": "our own calculations"}, {"formula": "O2", "space_group": "C2/m", "share_of_atoms": 0.148, "formation_energy_eV_per_atom": -0.028, "structure_is_from": "the Materials Project"}], "energy_above_that_mixture_meV_per_atom": 91}, "notes_on_the_results": {"notes": ["Through its 6 O, Li shares edges with 1 Fe and 1 Pu, and corners with 4 Fe and 4 Pu. Through its 6 O, Fe shares edges with 1 Li and 1 Pu, and corners with 4 Li and 4 Pu. Through its 6 O, Pu shares edges with 1 Li and 1 Fe, and corners with 4 Li and 4 Fe.", "The formation energy is relative to bcc Li, ferromagnetic bcc Fe, distorted δ-Pu (not its usual form, antiferromagnetic in r²SCAN, unlike the real metal) and O₂ molecules.", "Its band edges weren't searched for again with spin–orbit coupling, so its gap with that may be too wide."]}, "run_times": {"relaxation_and_ground_state": ["The learned potential PET-OMat, first guess at the structure, which DFT may not use (18 atoms): 11 s on 4 vCPUs (AMD EPYC).", "r²SCAN single point, 15 runs (18 atoms): from 30 s (100 k-points, light settings) to 2.2 min (192 k-points, spin-polarised) on 4 vCPUs (Intel Xeon), summing to 20 min.", "r²SCAN single point, 34 runs (spin-polarised): from 22 s (36 atoms, 75 k-points, light settings) to 3.8 min (36 atoms, 64 k-points, light settings) on 16 vCPUs (Intel Xeon), summing to 34 min.", "r²SCAN relaxation, 2 runs (18 atoms, 100 k-points, spin-polarised): 2.1 min (7 steps) and 3.3 min (10 steps) on 16 vCPUs (Intel Xeon).", "r²SCAN single point with band energies, 3 runs (36 atoms, spin-polarised): from 50 s (16 k-points, bands at 12 k-points) to 2.8 min (128 k-points, bands at 40 k-points) on 16 vCPUs (Intel Xeon), summing to 5.5 min.", "r²SCAN+SOC single point with band energies (36 atoms, 16 k-points, bands at 12 k-points): 3.0 min on 16 vCPUs (Intel Xeon).", "Together these used 14 vCPU-hours."]}}